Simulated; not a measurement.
{"formula": "Rb4Ca3Cl10", "space_group": "I4/mmm", "property": "electric field gradients and quadrupole couplings", "method": {"name": "r²SCAN+rVV10", "program": "dft", "known_error": "In our tests on 74 crystals, 83 quadrupole couplings of various elements lay typically 10% from the measured ones, and within 25% four times in five, though small ones can be far off."}, "notes": ["The gradients are for atoms at rest. Vzz is the tensor's principal value of largest size. A coupling is the size of eQVzz/h, for the isotope's tabulated quadrupole moment Q (Stone, IAEA, INDC(NDS)-0833, 2021). A site's number counts its element's sites in the structure's order.", "The remaining notes are on the crystal's structure and ground state.", "The gap of a halide in r²SCAN+rVV10 is typically 25 to 35% too narrow, by our tests."], "structure": {"cell": {"a": 5.316, "c": 37.478}, "sites": [["Rb", "4e", 0, 0, 0.2992], ["Rb", "4e", 0, 0, 0.4307], ["Ca", "2a", 0, 0, 0], ["Ca", "4e", 0, 0, 0.1432], ["Cl", "4c", 0, 0.5, 0], ["Cl", "4e", 0, 0, 0.0712], ["Cl", "4e", 0, 0, 0.2142], ["Cl", "8g", 0, 0.5, 0.1398]], "relaxed_in": "r²SCAN+rVV10", "starting_structure": "a calculated one from the Alexandria database"}, "values": {"sites": {"Rb1": {"Vzz_1e21_V_per_m2": -2.6, "asymmetry": 0.0, "isotope": "87Rb", "quadrupole_coupling_size_MHz": 8.39, "highest_NQR_line_MHz": 4.19}, "Rb2": {"Vzz_1e21_V_per_m2": 0.33, "asymmetry": 0.0, "isotope": "87Rb", "quadrupole_coupling_size_MHz": 1.06, "highest_NQR_line_MHz": 0.532}, "Ca1": {"Vzz_1e21_V_per_m2": -0.046, "asymmetry": 0.0, "isotope": "43Ca", "quadrupole_coupling_size_MHz": 0.046, "highest_NQR_line_MHz": 0.01}, "Ca2": {"Vzz_1e21_V_per_m2": -0.43, "asymmetry": 0.0, "isotope": "43Ca", "quadrupole_coupling_size_MHz": 0.424, "highest_NQR_line_MHz": 0.091}, "Cl1": {"Vzz_1e21_V_per_m2": 2.33, "asymmetry": 0.15, "Vzz_axis": "at right angles to c (towards a neighbouring Ca)", "isotope": "35Cl", "quadrupole_coupling_size_MHz": 4.6, "highest_NQR_line_MHz": 2.31}, "Cl2": {"Vzz_1e21_V_per_m2": 2.65, "asymmetry": 0.0, "Vzz_axis": "along c (towards a neighbouring Ca)", "isotope": "35Cl", "quadrupole_coupling_size_MHz": 5.23, "highest_NQR_line_MHz": 2.61}, "Cl3": {"Vzz_1e21_V_per_m2": 0.88, "asymmetry": 0.0, "Vzz_axis": "along c (towards a neighbouring Ca)", "isotope": "35Cl", "quadrupole_coupling_size_MHz": 1.74, "highest_NQR_line_MHz": 0.87}, "Cl4": {"Vzz_1e21_V_per_m2": 2.36, "asymmetry": 0.4, "Vzz_axis": "at right angles to c (towards a neighbouring Ca)", "isotope": "35Cl", "quadrupole_coupling_size_MHz": 4.66, "highest_NQR_line_MHz": 2.39}}}, "ground_state": {"method": "r²SCAN+rVV10", "program": "dft", "energy_above_hull_meV_per_atom": 21, "magnetic_order": "none"}, "notes_on_the_results": {"notes": ["By Löwdin's projections, Cl1's p orbital along the axis of Vzz holds 1.82 electrons, and the two across it 1.90 each on average; Cl2's p orbital along the axis of Vzz holds 1.82 electrons, and the two across it 1.90 each on average; Cl4's p orbital along the axis of Vzz holds 1.82 electrons, and the two across it 1.90 each on average. These counts move charge from anions to cations, so they compare only between sites with like neighbours, and to about 0.03 electron. In our tests an imbalance of under 0.2 electron followed the gradient poorly."]}, "run_times": {"this_property": ["r²SCAN+rVV10 single point with electric field gradients (17 atoms, 81 k-points): 43 s on 4 vCPUs (Intel Xeon).", "r²SCAN+rVV10 single point (17 atoms, 81 k-points): 53 s on 4 vCPUs (Intel Xeon).", "Together these used 6.4 vCPU-minutes."]}}